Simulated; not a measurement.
{"material": "amorphous SiO₂/largely crystalline HfO₂ with an oxide layer of 75% Cs and 25% Ga", "family": "dipole layers between amorphous silica and largely crystalline hafnia", "design": {"dopant": "Ga", "codopant": "Cs", "share": 75}, "added_cations_1e14_per_cm2": {"Cs": 5.44, "Ga": 1.81}, "method": "Learned potentials made this structure. NEP89 quenched the two films, and PET-MAD relaxed them, and then, with every mass set to 25 u, melted the middle of the stack at 5000 K, held it at 3200 K for 4.5 ps, cooled it to 1400 K in 9 ps and then to 100 K, and relaxed it. r²SCAN at 500 eV (PAW, Γ point, dipole correction) then relaxed it for up to 12 steps, towards 0.12 eV/Å. Atoms tagged 0 stayed where the potentials put them, and those tagged 2 moved as one body. The undoped stacks' and crystalline oxides' values were calculated beforehand in the DFT code, with the same PAW files. A threshold shift is the vacuum step of a blank, which is the same stack with a layer of HfO₂, less this stack's.", "check_against_measurements": "This method missed its check: for six elements, differences between mean shifts were 0.32 V off, where 0.25 was allowed and predicting no change gives 0.44. That supports a large change's direction, and not its size. The other quantities are unchecked. No measured shift was compared for Cs. No measured shift was compared for Ga.", "limits": "There is no silicon channel, gate metal or fixed charge, and the layer was put at the interface by hand. The potentials have no explicit long-range electrostatics. PET-MAD's energies favour large dipoles more than r²SCAN's do, so it probably exaggerates differences between layers. The slab's free faces can set its gap. The melt's height is fixed by an assumed volume for each oxide, which the added thickness mostly repeats.", "note": "This is one small glass. Its step scatters from glass to glass by 0.6 to 1.2 V, depending on the layer, so only the mean of many is a prediction. A state's shares are as the DFT code divides it among the atoms, and another division would give other shares.", "zero_of_the_shifts": "The blank only adds HfO₂ to HfO₂, which should shift nothing, yet its vacuum step lies 0.26 ± 0.05 V from that of the stack with no layer, for an unknown cause. So the zero of these shifts is unsure by about that much, and those from the blank were mostly more negative than the measured ones.", "threshold_shift_of_all_cells_V": {"mean": -1.679, "standard_error": 0.126, "cells": 123, "mean_from_the_stack_with_no_layer": -1.419}, "r2SCAN": {"vacuum_step_hafnia_less_silica_eV": -0.252, "slab_gap_eV": 3.868, "highest_filled_state_shares": {"Si": 0.0, "O": 0.96, "Hf": 0.03, "Cs": 0.01, "Ga": 0.01}, "lowest_empty_state_shares": {"Si": 0.06, "O": 0.52, "Hf": 0.05, "Cs": 0.35, "Ga": 0.01}, "threshold_shift_V": -1.144, "largest_force_left_eV_per_angstrom": 0.075, "dopants": {"Cs": {"effective_coordination_number": 6.1, "oxygen_bond_angstrom": 3.127, "share_of_its_oxygens_on_Si": 0.64, "share_of_its_oxygens_on_Hf": 0.36}, "Ga": {"effective_coordination_number": 3.97, "oxygen_bond_angstrom": 1.847, "share_of_its_oxygens_on_Si": 0.12, "share_of_its_oxygens_on_Hf": 0.88}}, "Si_O_Si_bridges": 48, "oxygens_on_one_Si": 2, "O_O_bonds": 0}, "structure_from_the_learned_potentials": {"cell_angstrom": [10.5, 10.5, 30.0], "elements": "Si O O Si O O O O O O O O O O Si O O O O Si O Si O Si O O O Si O O Si O Si Si O O O O O Si O O Si Si Si Si Si O O O O O O Si Si O O O Si Si Si Si O O O O O O Si Si O O O O Hf O O Hf Hf O O Hf O O O O O Hf Hf O O Hf Hf O O Hf O O O O O Hf O O O Hf Hf Hf O O Hf O O O Hf O O O O O O O O Hf O Hf Hf Hf Hf O O O O O O O O Hf Hf Hf Hf O O O O O Cs O Cs Ga Cs Cs O O Cs Ga O Cs", "tags": "10011111001101001000000010101101100110010001010000011001001111001111100122122122222111111222112121112121222112121222112211221121211122121222111111111111111111", "positions_angstrom": [[5.226, 5.144, 9.961], [6.033, 1.217, 6.336], [3.886, 8.082, 8.652], [2.974, 4.13, 11.661], [1.188, 0.868, 11.946], [0.416, 6.54, 11.904], [10.484, 0.627, 9.667], [6.671, 4.494, 10.43], [4.447, 2.524, 8.062], [1.002, 2.716, 5.299], [3.157, 2.69, 12.425], [7.65, 2.365, 11.587], [8.086, 0.843, 8.021], [1.546, 7.802, 9.816], [3.244, 1.565, 8.592], [6.092, 9.52, 7.868], [9.132, 4.602, 11.639], [9.304, 9.105, 8.07], [6.905, 5.936, 6.064], [1.547, 9.244, 5.903], [5.449, 5.414, 8.315], [9.769, 4.477, 8.531], [0.288, 3.91, 7.431], [2.596, 6.413, 6.026], [6.509, 0.141, 12.464], [10.462, 9.365, 5.623], [8.655, 9.965, 10.479], [6.982, 0.121, 7.038], [2.752, 7.78, 12.197], [3.93, 4.213, 10.308], [2.14, 1.703, 5.914], [7.685, 1.645, 14.273], [4.235, 6.893, 12.428], [4.805, 9.402, 8.839], [7.857, 9.764, 5.97], [8.868, 3.41, 9.377], [5.118, 8.429, 12.523], [8.753, 5.523, 7.841], [1.642, 5.239, 5.428], [2.691, 1.323, 11.638], [5.622, 3.816, 6.163], [9.032, 7.354, 6.007], [8.516, 5.862, 6.277], [7.776, 1.202, 12.767], [4.952, 2.414, 6.512], [10.255, 0.069, 11.288], [9.152, 8.893, 6.435], [4.192, 6.049, 6.006], [2.104, 0.169, 5.362], [2.278, 7.878, 5.321], [9.487, 4.816, 5.416], [2.795, 1.771, 10.092], [0.329, 9.055, 11.723], [5.515, 5.344, 6.679], [2.284, 7.912, 8.403], [5.45, 9.614, 10.277], [2.138, 6.531, 7.581], [2.01, 1.713, 7.55], [9.111, 10.465, 9.013], [1.339, 7.838, 11.419], [0.127, 5.121, 11.176], [8.039, 3.675, 10.774], [3.814, 0.082, 8.43], [1.738, 9.137, 7.506], [0.058, 5.397, 9.591], [9.294, 0.58, 12.552], [5.023, 6.454, 10.935], [3.833, 0.228, 12.055], [5.214, 9.87, 11.852], [0.465, 4.179, 5.841], [3.65, 2.209, 5.564], [3.287, 5.411, 12.54], [7.357, 10.14, 24.635], [2.109, 3.129, 24.652], [7.547, 8.553, 20.614], [2.109, 10.133, 24.64], [4.552, 6.626, 24.701], [2.054, 8.71, 20.559], [5.981, 3.129, 23.161], [9.796, 3.132, 24.698], [7.356, 3.136, 24.628], [0.736, 10.134, 23.168], [9.798, 6.636, 24.692], [10.141, 4.926, 19.809], [5.289, 6.36, 18.493], [6.343, 6.618, 21.07], [1.646, 5.595, 18.354], [3.384, 7.008, 18.3], [1.684, 4.625, 20.307], [2.109, 6.636, 24.651], [4.552, 3.124, 24.696], [0.738, 3.135, 23.177], [7.24, 6.738, 17.915], [5.996, 0.914, 18.744], [10.121, 4.883, 22.883], [8.417, 4.584, 20.697], [2.145, 8.381, 22.688], [6.746, 8.557, 18.766], [8.893, 7.257, 20.083], [3.046, 0.078, 19.472], [7.393, 8.383, 22.683], [10.5, 6.771, 18.904], [10.12, 8.385, 22.877], [1.077, 6.829, 20.942], [2.148, 4.886, 22.695], [8.651, 8.384, 24.265], [3.401, 1.376, 24.274], [6.872, 1.361, 20.428], [3.9, 8.21, 20.058], [7.395, 4.891, 22.679], [4.84, 9.719, 19.001], [4.552, 10.126, 24.699], [2.511, 3.189, 19.214], [9.798, 10.134, 24.691], [8.648, 1.384, 24.262], [7.392, 1.384, 22.677], [3.497, 5.858, 16.57], [5.077, 3.698, 18.524], [10.12, 1.387, 22.878], [4.865, 1.377, 22.877], [5.971, 10.062, 21.013], [0.67, 2.98, 21.123], [4.87, 4.88, 22.886], [3.401, 8.376, 24.274], [6.172, 3.283, 21.026], [5.352, 5.024, 20.033], [8.648, 4.883, 24.266], [10.178, 1.277, 20.434], [5.982, 10.13, 23.166], [0.385, 1.223, 18.649], [9.233, 6.842, 17.374], [0.724, 10.145, 21.078], [2.145, 1.388, 22.689], [4.868, 8.377, 22.883], [7.426, 5.046, 19.099], [7.358, 6.635, 24.645], [8.484, 10.477, 20.404], [0.739, 6.634, 23.174], [5.987, 6.63, 23.171], [3.404, 4.877, 24.279], [3.577, 3.814, 17.355], [4.955, 6.525, 13.875], [2.787, 2.001, 16.908], [3.48, 5.574, 20.144], [8.563, 2.627, 20.258], [4.124, 8.714, 17.463], [1.148, 6.226, 14.965], [1.342, 4.102, 11.408], [7.478, 3.027, 16.83], [2.212, 1.456, 18.59], [7.843, 7.374, 10.075], [0.273, 1.194, 15.123], [4.759, 3.779, 15.7], [6.634, 6.225, 16.13], [7.646, 7.961, 13.993], [5.021, 5.587, 15.433], [1.481, 8.168, 18.7], [4.811, 0.85, 15.142]]}, "structure_after_r2SCAN": {"cell_angstrom": [10.5, 10.5, 30.0], "elements": "Si O O Si O O O O O O O O O O Si O O O O Si O Si O Si O O O Si O O Si O Si Si O O O O O Si O O Si Si Si Si Si O O O O O O Si Si O O O Si Si Si Si O O O O O O Si Si O O O O Hf O O Hf Hf O O Hf O O O O O Hf Hf O O Hf Hf O O Hf O O O O O Hf O O O Hf Hf Hf O O Hf O O O Hf O O O O O O O O Hf O Hf Hf Hf Hf O O O O O O O O Hf Hf Hf Hf O O O O O Cs O Cs Ga Cs Cs O O Cs Ga O Cs", "tags": "10011111001101001000000010101101100110010001010000011001001111001111100122122122222111111222112121112121222112121222112211221121211122121222111111111111111111", "positions_angstrom": [[5.224, 5.171, 9.954], [6.033, 1.217, 6.336], [3.886, 8.082, 8.652], [2.977, 4.188, 11.666], [1.174, 0.92, 11.933], [0.408, 6.575, 11.881], [10.462, 0.646, 9.666], [6.671, 4.536, 10.428], [4.447, 2.524, 8.062], [1.002, 2.716, 5.299], [3.156, 2.742, 12.417], [7.636, 2.392, 11.544], [8.086, 0.843, 8.021], [1.525, 7.823, 9.801], [3.244, 1.565, 8.592], [6.092, 9.52, 7.868], [9.134, 4.622, 11.622], [9.304, 9.105, 8.07], [6.905, 5.936, 6.064], [1.547, 9.244, 5.903], [5.449, 5.414, 8.315], [9.769, 4.477, 8.531], [0.288, 3.91, 7.431], [2.596, 6.413, 6.026], [6.492, 0.218, 12.445], [10.462, 9.365, 5.623], [8.646, 9.954, 10.475], [6.982, 0.121, 7.038], [2.757, 7.832, 12.161], [3.931, 4.245, 10.31], [2.14, 1.703, 5.914], [7.687, 1.749, 14.234], [4.268, 6.954, 12.358], [4.805, 9.402, 8.839], [7.857, 9.764, 5.97], [8.859, 3.417, 9.364], [5.096, 8.504, 12.483], [8.753, 5.523, 7.841], [1.642, 5.239, 5.428], [2.675, 1.38, 11.63], [5.622, 3.816, 6.163], [9.032, 7.354, 6.007], [8.516, 5.862, 6.277], [7.767, 1.265, 12.745], [4.952, 2.414, 6.512], [10.254, 0.101, 11.291], [9.152, 8.893, 6.435], [4.192, 6.049, 6.006], [2.104, 0.169, 5.362], [2.278, 7.878, 5.321], [9.487, 4.816, 5.416], [2.778, 1.806, 10.077], [0.335, 9.091, 11.724], [5.515, 5.344, 6.679], [2.284, 7.912, 8.403], [5.456, 9.671, 10.262], [2.138, 6.531, 7.581], [2.01, 1.713, 7.55], [9.101, 10.464, 9.019], [1.337, 7.872, 11.407], [0.128, 5.147, 11.17], [8.034, 3.708, 10.757], [3.814, 0.082, 8.43], [1.738, 9.137, 7.506], [0.066, 5.399, 9.58], [9.274, 0.619, 12.529], [5.011, 6.518, 10.858], [3.819, 0.29, 12.023], [5.203, 9.944, 11.831], [0.465, 4.179, 5.841], [3.65, 2.209, 5.564], [3.286, 5.488, 12.511], [7.35, 10.552, 24.411], [2.102, 3.54, 24.428], [7.537, 8.966, 20.396], [2.102, 10.545, 24.416], [4.546, 7.037, 24.477], [2.059, 9.124, 20.329], [5.975, 3.541, 22.937], [9.79, 3.544, 24.474], [7.35, 3.548, 24.404], [0.73, 10.546, 22.945], [9.791, 7.048, 24.468], [10.135, 5.33, 19.572], [5.312, 6.775, 18.317], [6.337, 7.045, 20.851], [1.652, 5.978, 18.113], [3.41, 7.39, 18.09], [1.673, 5.019, 20.089], [2.102, 7.048, 24.427], [4.546, 3.535, 24.472], [0.732, 3.547, 22.954], [7.279, 7.109, 17.772], [5.968, 1.314, 18.535], [10.115, 5.295, 22.659], [8.445, 4.958, 20.502], [2.138, 8.793, 22.465], [6.744, 8.965, 18.54], [8.852, 7.662, 19.796], [3.029, 0.449, 19.264], [7.386, 8.795, 22.46], [10.51, 7.172, 18.685], [10.113, 8.797, 22.653], [1.056, 7.241, 20.702], [2.141, 5.298, 22.472], [8.644, 8.796, 24.042], [3.394, 1.788, 24.05], [6.843, 1.768, 20.218], [3.901, 8.599, 19.842], [7.388, 5.303, 22.456], [4.842, 10.101, 18.79], [4.545, 10.538, 24.475], [2.495, 3.557, 19.032], [9.791, 10.546, 24.468], [8.641, 1.796, 24.039], [7.385, 1.796, 22.453], [3.552, 6.196, 16.372], [5.04, 4.109, 18.355], [10.114, 1.799, 22.655], [4.858, 1.789, 22.653], [5.951, 10.459, 20.789], [0.623, 3.396, 20.902], [4.864, 5.292, 22.662], [3.394, 8.787, 24.05], [6.159, 3.678, 20.819], [5.343, 5.425, 19.845], [8.642, 5.295, 24.042], [10.148, 1.672, 20.237], [5.976, 10.541, 22.942], [0.35, 1.612, 18.453], [9.256, 7.254, 17.137], [0.716, 10.552, 20.856], [2.138, 1.8, 22.465], [4.862, 8.789, 22.659], [7.432, 5.421, 18.926], [7.352, 7.047, 24.421], [8.457, 10.884, 20.19], [0.732, 7.046, 22.95], [5.981, 7.042, 22.947], [3.397, 5.289, 24.055], [3.535, 4.171, 17.184], [5.13, 6.522, 13.686], [2.714, 2.372, 16.716], [3.465, 5.965, 19.927], [8.538, 3.02, 20.021], [4.126, 9.1, 17.242], [1.122, 6.663, 14.928], [1.345, 4.138, 11.417], [7.474, 3.331, 16.693], [2.179, 1.83, 18.405], [7.85, 7.38, 10.127], [0.207, 1.35, 15.175], [4.776, 4.014, 15.586], [6.703, 6.464, 16.016], [7.695, 8.181, 13.959], [5.109, 5.801, 15.334], [1.488, 8.562, 18.471], [4.768, 1.136, 15.045]]}, "run_times": ["melt and quench of 2 cells with the learned potential PET-MAD, 64 runs (158 atoms): 3,193 to 6,081 s each on 4 vCPUs (AMD EPYC).", "r²SCAN relaxation, 125 runs (158 atoms): 126 to 1,366 s each on 16 vCPUs (AMD EPYC, Intel Xeon).", "HSE06 single point, 4 runs (158 atoms): 643 to 978 s each on 16 vCPUs (AMD EPYC, Intel Xeon)."]}